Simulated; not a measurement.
{"formula": "KTlTeF6", "space_group": "P-31c", "property": "Bader charges", "method": {"name": "r²SCAN, with Bader's analysis of the density", "program": "our DFT code", "known_error": "In our tests on over 100 crystals, our DFT code's and VASP's mean charges of an element differed by 0.01 e in the median, and by about 0.3 e at most, in perchlorates, where our DFT code's match a calculation with all the electrons."}, "notes": ["A Bader charge is not an oxidation state: in a salt it's usually smaller, and in an alloy it also counts how the atoms share the space.", "Our own script averages the atoms' charges, and gives any maximum of the density on a bond between two like atoms of a non-metal or metalloid to those atoms.", "The values leave out spin–orbit coupling.", "The remaining notes are on the crystal's structure and ground state.", "Without spin–orbit coupling, the gap in r²SCAN of a halide of Tl or Pb is typically about 10% too narrow.", "With spin–orbit coupling a gap in r²SCAN is usually too narrow, so it needn't be nearer the real one than the gap without."], "values": {"mean_charges_e": {"K": 0.91, "Tl": 0.91, "Te": 2.74, "F": -0.76}, "mean_basin_volumes_Å3": {"K": 20.7, "Tl": 33.5, "Te": 13.5, "F": 18.5}}, "structure": {"cell": {"a": 6.574, "c": 9.896}, "sites": [["K", "2c", "1/3", "2/3", 0.25], ["Tl", "2b", 0, 0, 0], ["Te", "2d", "2/3", "1/3", 0.25], ["F", "12i", 0.0655, 0.4018, 0.6357]], "relaxed_in": "r²SCAN", "starting_structure": "a calculated one from the Alexandria database"}, "ground_state": {"method": "r²SCAN", "program": "our DFT code", "energy_above_hull_meV_per_atom": 113, "magnetic_order": "none"}, "notes_on_the_results": {"notes": ["The basins leave out 3% of the cell, where the density is under 0.001 electrons per bohr³."]}, "run_times": {"this_property": ["Our DFT code, r²SCAN single point with Bader charges (18 atoms, 144 k-points): 44 s on 4 vCPUs (Intel Xeon)."]}}